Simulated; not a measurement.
{"what": "The passage of one Sr atom through monolayer 1H-NbS₂ with two S vacancies, one in each face and as close as they can be.", "series": ["Metals through monolayer 1H-NbS₂ with two S vacancies, one in each face and as close as they can be (the metal changes)", "Sr through openings in monolayer 1H-NbS₂ (the opening changes)", "Sr through sheets with two chalcogen vacancies, one in each face and as close as they can be (the sheet changes)"], "method": "Plane-wave PAW DFT in our DFT code, with a smooth cutoff about 330 eV, Gaussian smearing of 0.1 eV, a dipole correction and a search for lower electronic states at each minimum and top. Structures, and every value that names no other method, are from rev-vdW-DF2 on a shifted 2×2 k-mesh, at its own lattice constant. The values of r²SCAN+rVV10, RPBE are single points at those structures, and not their own minima or saddles. RPBE has no dispersion. In our tests r²SCAN+rVV10 made cells of this sheet magnetic with no guest, which is probably false and makes that method's values noisy. Each value under energies includes the change that rev-vdW-DF2 gave on a shifted 4×4 k-mesh. The periodic cell is neutral, with one guest, and the sheet free-standing, with no substrate, metal film or field. Energies are static, with no zero-point or thermal terms, and with collinear spin and no spin–orbit coupling.", "search": "The learned potential PET-MAD-S 1.6 proposed the structures: it dropped the atom on up to ten spots of each face (or of one, where they're alike) and put it at 16 random places in the sheet, all within 2.5 Å of the defect's middle, and relaxed 15 ways through, of which 2 had their minima relaxed in DFT. The minima and tops given here were then relaxed in rev-vdW-DF2, with every atom free and the cell fixed, the tops by a climbing elastic band. The atom was also dropped into the widest channel in rev-vdW-DF2 itself. The path is the lowest over all those hops, which may be joined through copies by symmetry. Hops that looked far lower than the highest weren't climbed. No path was tried on which the atom stays behind in place of one of the sheet's, so a lower route may exist.", "lab_check": "The barriers are unchecked, as we found no measured one for a metal's passage through a known opening. Against related measurements, mostly on supported sheets or bulk crystals, r²SCAN+rVV10 missed two of our marks. Taking a top under the free atom's energy plus 0.3 eV as passable, it gave 4 of 5 reported outcomes (3 of them inferred with DFT's help), but not the only one that was blocked, Au at bilayer silica. For K on graphene it gave a binding 46% (0.46 eV) stronger, and a height just over 7% lower, than those on graphite, against marks of 25% and 7%. It met our marks on 6 bond lengths in graphene's holes (1.2% off on average; 4 are EXAFS fits of N-doped carbon powders) and on adatoms' sites and magnetism (5 of 6 right, but not Co's site).", "known_errors": "The search can miss a lower path or minimum. A second one, with other random starts and twice the effort, moved 5 of 58 random cases' barriers by over 0.1 eV: one down by 0.4 eV (53%), and four up by 8 to 14%. Another learned potential led DFT to a barrier over 0.1 eV lower in 2 of 27 (by 4 to 5%), and to such a deeper minimum in 1 of 28 (by 7% of its binding). Cells about twice as large moved 10 barriers by 0.05 eV on average (1.5% of their mean, but 45% of the smallest), and their binding energies by up to 7%, though the cases that depend most on the k-mesh weren't among them. In 4 cases VASP, on the same structures, differed by up to 0.02 eV in the barrier (at most 8%) and up to 0.13 eV in the binding energy (29% of that one).", "definitions": "A minimum counts if the guest has pulled none of the sheet's atoms from its place and lies within 3.3 Å of the defect's axis, or else only where no other was found. A landing is the lowest such one that an atom dropped from that side relaxed into, which can lie within the sheet, or at which the proposed paths stopped at over 2.1 Å from the middle on that side, if the way from there has the same top. A barrier is the path's top over that landing, so it leaves out the energy to get away again afterwards. The binding energy is the free atom's and the empty sheet's, less that of the deepest minimum that counts, which needn't lie on the path. A height is over the sheet's middle plane, as that lies about the atom. The solid metal is fcc Sr.", "empty_sheet": {"cell": "Nb16S30", "unstrained_lattice_constant_A": 3.332, "faces_are_alike": true, "widest_straight_channel_radius_to_the_nuclei_A": 1.89, "cell_moment_muB": {"rev-vdW-DF2": 0.0, "r²SCAN+rVV10": 1.86, "RPBE": 0.59}, "work_function_of_the_upper_face_eV": 6.1, "about": "This is the lowest form that was found from starts near the plain cut. One whose atoms have hopped to other sites could be lower.", "largest_move_as_the_opening_relaxed_A": 0.08}, "free_atom_moment_muB": {"rev-vdW-DF2": 0.0, "r²SCAN+rVV10": 0.0, "RPBE": 0.0}, "outcome": "A trap lies on the path, out of which the atom has to climb about 4.0 eV in rev-vdW-DF2, more than the barrier from above.", "energies": {"barrier_from_above_eV": {"rev-vdW-DF2": 3.44, "r²SCAN+rVV10": 3.69, "RPBE": 3.53}, "binding_energy_eV": {"rev-vdW-DF2": 4.59, "r²SCAN+rVV10": 5.18, "RPBE": 4.08}, "top_over_the_free_atom_eV": {"rev-vdW-DF2": -1.15, "r²SCAN+rVV10": -1.49, "RPBE": -0.55}, "deepest_minimum_over_the_solid_metal_eV": {"rev-vdW-DF2": -3.01}, "top_over_the_solid_metal_eV": {"rev-vdW-DF2": 0.43}, "deepest_minimum_over_an_adatom_on_the_perfect_sheet_eV": {"rev-vdW-DF2": 0.52, "r²SCAN+rVV10": 0.14, "RPBE": 0.4}, "top_over_an_adatom_on_the_perfect_sheet_eV": {"rev-vdW-DF2": 3.96, "r²SCAN+rVV10": 3.83, "RPBE": 3.92}}, "agreement": {"barrier_from_above": "The 3 functionals span 0.25 eV (7% of rev-vdW-DF2's value), and agree on the sign.", "binding_energy": "The 3 functionals span 1.10 eV (24% of rev-vdW-DF2's value), and agree on the sign.", "top_over_the_free_atom": "The 3 functionals span 0.94 eV (82% of rev-vdW-DF2's value), and agree on the sign."}, "landing_from_above": {"height_A": 2.85, "nearest_neighbours_A": {"S": [2.93, 3.01], "Nb": [3.38, 3.43, 3.77]}, "guest_hirshfeld_moment_muB": 0.0, "guest_bader_charge_e": 1.47, "largest_move_of_a_sheet_atom_A": 0.2, "cell_moment_muB": {"rev-vdW-DF2": 0.0, "r²SCAN+rVV10": 1.64, "RPBE": 1.34}, "work_function_of_the_upper_face_eV": 4.84}, "top_of_the_path": {"height_A": -0.02, "nearest_neighbours_A": {"S": [2.77, 2.78, 2.94], "Nb": [3.12, 3.23, 3.24, 3.37, 3.71]}, "guest_hirshfeld_moment_muB": 0.0, "guest_bader_charge_e": 1.29, "sheet_bonds_opened": ["Nb–S from 2.43 to 4.20 Å", "Nb–S from 2.53 to 4.70 Å"], "sheet_bonds_made": ["Nb–S from 5.35 to 2.65 Å", "Nb–S from 4.16 to 2.42 Å"], "largest_move_of_a_sheet_atom_A": 2.63, "cell_moment_muB": {"rev-vdW-DF2": 0.0, "r²SCAN+rVV10": 0.2, "RPBE": 0.0}, "work_function_of_the_upper_face_eV": 5.63, "energy_of_bending_the_sheet_alone_eV": 2.92}, "lower_minimum_with_an_atom_of_the_sheet_out_of_its_place": {"under_the_deepest_that_counts_eV": 0.51, "height_A": -2.93, "from_the_axis_A": 0.55, "nearest_neighbours_A": {"S": [2.93, 3.0], "Nb": [3.3, 3.66, 3.66]}, "sheet_bonds_opened": ["Nb–S from 2.54 to 5.74 Å", "Nb–S from 2.49 to 4.40 Å"], "sheet_bonds_made": ["Nb–S from 5.22 to 2.47 Å", "Nb–S from 4.09 to 2.48 Å"]}, "lower_minimum_away_from_the_opening": {"under_the_deepest_that_counts_eV": 0.1, "height_A": 3.41, "from_the_axis_A": 3.94, "nearest_neighbours_A": {"S": [2.69, 2.74, 2.74]}}, "path": {"about": "From above to below, in rev-vdW-DF2, without the finer mesh. Energies count from the landing from above, and the images' include the smearing's entropy.", "steps": [{"minimum_eV": 0.0, "height_A": 2.85, "nearest_neighbours_A": {"S": [2.93, 3.01], "Nb": [3.38, 3.43, 3.77]}}, {"hop": "climbed", "top_eV": 3.47, "images_height_A": [2.85, 3.29, 3.1, 2.51, -0.02, -2.58, -1.85, -2.91, -2.85], "images_eV": [0.0, -0.15, 1.03, 2.08, 3.5, 1.15, -0.35, -0.34, 0.0], "images_cell_moment_muB": [0, 0, 0, 0, 0, 0, 0, 0, 0], "its_dips_relaxed": [{"minimum_eV": -0.49, "height_A": 3.39, "nearest_neighbours_A": {"S": [2.71, 2.73, 2.73]}}, {"minimum_eV": -0.38, "height_A": -1.87, "nearest_neighbours_A": {"S": [2.9, 2.92, 2.96], "Nb": [3.62, 3.65, 3.67]}}]}, {"minimum_eV": 0.0, "height_A": -2.85, "nearest_neighbours_A": {"S": [2.93, 3.01], "Nb": [3.38, 3.43, 3.77]}}], "crosses_this_far_from_the_axis_A": 1.1, "higher_paths_tops_eV": [4.47]}, "structures": {"about": "Cartesian positions in Å, from rev-vdW-DF2, of the guest and of 24 of the sheet's atoms about its way.", "cell": [[13.329, 0.0, 0.0], [-6.664, 11.543, 0.0], [0.0, 0.0, 17.0]], "empty": ["Nb -1.64 0.95 0.00", "Nb -3.34 3.89 0.00", "S -1.66 2.81 1.55", "S -1.66 2.81 -1.55", "Nb 0.00 -1.89 0.00", "S 1.60 -2.84 1.55", "S 1.60 -2.84 -1.55", "Nb 1.64 0.94 0.00", "S 3.26 0.03 1.55", "S 3.26 0.03 -1.55", "Nb -0.01 3.82 0.00", "S 1.65 2.81 1.55", "S 1.65 2.81 -1.55", "Nb 3.32 -1.92 0.00", "Nb 3.34 3.89 0.00", "Nb -5.04 0.94 0.00", "S -3.26 0.03 1.55", "S -3.26 0.03 -1.55", "S -4.98 2.88 1.55", "S -4.98 2.88 -1.55", "Nb -1.69 -4.84 0.00", "Nb -3.31 -1.91 0.00", "S -1.61 -2.84 1.55", "S -1.61 -2.84 -1.55"], "landing_from_above": ["Sr -0.57 -0.21 2.78", "Nb -1.65 0.96 -0.20", "Nb -3.31 3.83 0.03", "S -1.58 2.72 1.54", "S -1.67 2.88 -1.62", "Nb 0.02 -1.88 -0.16", "S 1.57 -2.74 1.54", "S 1.65 -2.88 -1.60", "Nb 1.61 0.92 -0.09", "S 3.19 0.01 1.54", "S 3.29 0.02 -1.57", "Nb 0.01 3.82 -0.02", "S 1.60 2.75 1.55", "S 1.67 2.84 -1.57", "Nb 3.32 -1.91 -0.02", "Nb 3.33 3.87 0.04", "Nb -4.99 0.96 0.01", "S -3.21 0.01 1.53", "S -3.34 0.01 -1.63", "S -4.97 2.87 1.60", "S -5.01 2.90 -1.50", "Nb -1.68 -4.80 0.03", "Nb -3.31 -1.92 -0.04", "S -1.59 -2.76 1.55", "S -1.64 -2.88 -1.60"], "top_of_the_path": ["Sr -1.02 0.39 0.25", "Nb -2.79 2.77 1.51", "Nb -3.85 3.98 -0.77", "S -0.86 2.98 2.71", "S -1.73 2.90 -0.69", "Nb 0.24 -2.44 -0.16", "S 1.78 -3.07 1.55", "S 1.82 -2.98 -1.82", "Nb 2.17 0.91 0.03", "S 3.46 -0.18 1.66", "S 3.35 -0.13 -1.73", "Nb 0.17 3.89 0.55", "S 1.95 2.70 1.75", "S 1.42 2.75 -1.36", "Nb 3.42 -2.05 -0.07", "Nb 3.33 3.82 -0.04", "Nb -5.11 0.87 -0.23", "S -3.41 0.39 1.66", "S -3.27 -0.03 -1.59", "S -5.19 2.90 1.20", "S -5.30 2.69 -2.04", "Nb -1.63 -4.81 -0.11", "Nb -3.43 -1.93 -0.10", "S -1.60 -2.67 1.45", "S -1.64 -2.78 -1.69"]}, "run_times": ["relaxation with rev-vdW-DF2 in our DFT code (3 atoms): 11 s on 8 vCPUs (AMD EPYC).", "starting structures, relaxed by the learned potential PET-MAD-S 1.6 (46 atoms): 42 s on 4 vCPUs (AMD EPYC).", "rev-vdW-DF2 relaxations in our DFT code, with searches for lower electronic states, 24 runs (46 to 47 atoms): 75 to 387 s each on 16 vCPUs (AMD EPYC, AMD EPYC 9755, Intel Xeon).", "a search for resting places and paths, by the learned potential PET-MAD-S 1.6 (47 atoms): 668 s on 8 vCPUs (Intel Xeon).", "rev-vdW-DF2 climbing elastic band in our DFT code, with a search for lower electronic states at its top, 2 runs (47 atoms): 512 to 1,044 s each on 16 vCPUs (AMD EPYC, Intel Xeon).", "single points in our DFT code, with searches for lower electronic states, by rev-vdW-DF2, r²SCAN+rVV10, RPBE, 4 runs (1 to 47 atoms): 33 to 1,640 s each on 16 vCPUs (AMD EPYC, Intel Xeon).", "single points in our DFT code, with searches for lower electronic states, by rev-vdW-DF2 (46 atoms): 208 s on 16 vCPUs (Intel Xeon).", "rev-vdW-DF2 relaxation of the solid metal in our DFT code (1 atoms): 16 s on 8 vCPUs (AMD EPYC)."]}